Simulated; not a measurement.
{"fragment": "Ta(CH2)(CH3)", "formula": "TaC2H5", "face": "Al₃Ta(110)", "about": "Part of a network of reactions for the thermal atomic layer deposition of Al3Ta on itself. The slab was cut from the crystal at rev-vdW-DF2's lattice (a = 3.846, c = 8.550 Å), and is 8.1 Å thick, with its lowest 57% of atoms held and Al outermost. In rev-vdW-DF2 it had the lowest surface energy of 23 endings of 9 low-index faces that aren't polar, each in its smallest cell, at chemical potentials midway between those of the film's equilibria with its two neighbouring solids. In rev-vdW-DF2's tests of this slab with Cl, CO and an adatom, a finer k-mesh than the energies' moved an energy of adsorption by up to 0.01 eV (0.7%), a wider cell (where the site was the same) by 0.01 eV (0.6%), and more held layers by 0.04 eV (2.3%), where the percentages are of those energies' mean size.", "method": "Plane-wave PAW DFT. rev-vdW-DF2 made the structures and vibrations, from starts that learned potentials proposed, and r²SCAN+rVV10, optB88-vdW and RPBE are single points on those structures. optB88-vdW is close kin to rev-vdW-DF2, so their agreement shows little, and RPBE has no dispersion, so it binds large fragments too weakly. A star marks what is adsorbed. Each fragment is alone in its cell on a clean face, where a film that grows is crowded and rough. Energies are electronic, with no zero-point energy unless they say so. The slab is Al66Ta18, with its lowest 48 atoms held, in a cell of 1.40 nm² by 25 Å, with a dipole correction. Its k-mesh is 2×2 shifted for structures and 3×3 for energies, which are extrapolated from a Gaussian smearing of 0.2 eV. Each energy had a search for lower electronic states. rev-vdW-DF2's also tested for a magnet, and the other methods have spin only where it found one. Free molecules and solids were relaxed in rev-vdW-DF2 too, in cells and meshes of their own, and each method has one cutoff for them and the slab. Atoms count as bonded within 1.22 times the sum of their covalent radii plus 0.1 Å, and hollows of different stacking aren't told apart. Wavenumbers are with the slab held still, so by the reduced mass the stretch of a bond to one of its atoms is too low, by up to about half where that atom is much the lighter.", "search": "The learned potential PET-MAD relaxed 112 starts, which were made by docking it at random sites. It then tried 64 changes to the lowest. Another learned potential relaxed 144 more starts. DFT relaxed 5 of the proposed structures.", "known_errors": ["Against 9 binding energies of H, O and small molecules on Ru, Rh and Ir, derived from measurements, the mean absolute error was 0.33 eV (29% of the mean size) in rev-vdW-DF2, 0.49 (43%) in r²SCAN+rVV10, 0.33 (29%) in optB88-vdW and 0.29 (25%) in RPBE. In rev-vdW-DF2, all of them were too strong. RPBE's error is mostly that of NH₃ and two alkanes, which it binds too weakly or not at all. In rev-vdW-DF2, 7 differences between them of over 0.2 eV (0.61 on average) were 25% off, and 100% had the right sign. So rev-vdW-DF2 missed our pass mark (0.2 eV and 25%, with differences under 50% off and 85% right in sign). Trends between faces are barely tested. No measured case had a halogen, a precursor or a large ligand, or was on Mo or a compound.", "In all 26 whole reactions that were checked against tabulated enthalpies (of metal halides, carbonyls and RuO₄), all four methods put the way from the gaseous precursor to the film too far uphill, by a mean 1.6 to 1.9 eV a molecule (47% to 57% of the mean size). Their spread doesn't show this error, and how it's shared among the steps is unknown.", "A random 75 early fragments were searched again, about three times as hard and from another seed. In rev-vdW-DF2 that found a state over 0.1 eV lower (3% of a mean formation energy) in 6 of them, by at most 0.8 eV. The larger ones among them had had about 50 to 65 starts on PET-MAD, where later ones have 112."], "formation_energy_eV": {"reaction": "Ta(solid) + 2 CH4(g) → Ta(CH2)(CH3)* + 1.5 H2(g)", "rev-vdW-DF2": 2.13, "r²SCAN+rVV10": 2.17, "optB88-vdW": 2.06, "RPBE": 2.63, "range": "0.57 eV, 25% of their mean size (0.11 eV without RPBE)", "signs": "agree"}, "in_rev-vdW-DF2": {"bonded": "Ta to 4 Al and 1 Ta; C to 1 Al (×2)", "bonds_to_the_slab_Å": {"Ta1–Ta(s)": [2.63], "Ta1–Al(s)": [2.72, 2.8, 2.81, 2.97], "C2–Al(s)": [2.15], "C5–Al(s)": [2.31]}, "own_bonds_Å": {"Ta1–C2": 2.05, "C2–H3": 1.11, "C2–H4": 1.1, "Ta1–C5": 2.27, "C5–H6": 1.11, "C5–H7": 1.11, "C5–H8": 1.1}, "bader_charge_e": -1.18, "bader_charges_e": {"Ta1": 0.53, "C2": -1.07, "H3": 0.0, "H4": 0.02, "C5": -0.72, "H6": 0.01, "H7": 0.01, "H8": 0.03}, "work_function_eV": {"clean": 4.01, "with_it": 3.78}, "d_band_centre_of_the_bonded_atoms_when_clean_eV": 0.47, "largest_move_of_a_slab_atom_Å": 0.22, "wavenumbers_cm-1": "68 99 111 136 153 190 249 257 354 382 502 519 567 618 708 1165 1279 1350 1366 2819 2853 2890 2950 3000", "poses_and_their_eV_above_it_on_the_structures_mesh": [["Ta to 4 Al and 1 Ta; C to 1 Al (×2)", 0.0], ["Ta to 4 Al and 1 Ta; C to 1 Al", 0.0], ["Ta to 5 Al and 1 Ta; C to 2 Al", 0.14], ["Ta to 5 Al and 1 Ta; C to 2 Al; C to 1 Al", 0.31]], "structure_Å": "Ta1 0.00 0.00 1.31; C2 1.70 0.90 2.03; H3 1.39 1.39 2.98; H4 2.77 0.66 2.07; C5 -1.20 -1.62 2.35; H6 -0.37 -1.65 3.09; H7 -2.00 -0.94 2.73; H8 -1.63 -2.63 2.39; Ta(s) 0.18 -0.11 -1.32; Al(s) 1.55 -2.20 0.04; Al(s) -1.24 2.12 0.14; Al(s) -1.22 -2.25 0.13; Al(s) 1.57 2.05 0.22"}, "run_times": ["a search for a fragment's poses with the learned potential PET-MAD (92 atoms): 516 s on 16 vCPUs (AMD EPYC).", "relaxations with a learned potential, and not DFT (92 atoms): 32 s on one shared H100.", "rev-vdW-DF2 relaxation of a slab, 6 runs (84 to 92 atoms): 35 to 470 s each on 16 vCPUs (AMD EPYC, Intel Xeon).", "rev-vdW-DF2 single point on a slab, with a search for lower electronic states, 4 runs (84 to 92 atoms): 18 to 382 s each on 16 vCPUs (AMD EPYC, Intel Xeon).", "r²SCAN+rVV10 single point on a slab, with a search for lower electronic states, 2 runs (84 to 92 atoms): 126 s each on 16 vCPUs (AMD EPYC).", "optB88-vdW single point on a slab, with a search for lower electronic states, 2 runs (84 to 92 atoms): 29 to 59 s each on 16 vCPUs (AMD EPYC).", "RPBE single point on a slab, with a search for lower electronic states, 2 runs (84 to 92 atoms): 28 to 41 s each on 16 vCPUs (AMD EPYC).", "rev-vdW-DF2 force constants of an adsorbate by finite differences in the DFT code, 2 runs (92 atoms): 360 to 422 s each on 16 vCPUs (AMD EPYC)."]}